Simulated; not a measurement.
{"formula": "LiGa2SnBr5", "space_group": "Cmc2_1", "property": "Bader charges", "method": {"name": "r²SCAN+rVV10, with Bader's analysis of the density", "program": "our DFT code", "known_error": "In our tests on over 100 crystals, our DFT code's and VASP's mean charges of an element differed by 0.01 e in the median, and by about 0.3 e at most, in perchlorates, where our DFT code's match a calculation with all the electrons."}, "notes": ["Sites are numbered by element in the order of the structure's list, and are given only where an element's atoms differ by 0.05 e or more.", "A Bader charge is not an oxidation state: in a salt it's usually smaller, and in an alloy it also counts how the atoms share the space.", "Our own script averages the atoms' charges, and gives any maximum of the density on a bond between two like atoms of a non-metal or metalloid to those atoms.", "The values leave out spin–orbit coupling.", "The remaining notes are on the crystal's structure and ground state.", "The gap of a halide in r²SCAN+rVV10 is typically 25 to 35% too narrow, by our tests."], "caution": "The crystal's structure or ground state is in some doubt; see the notes after the results.", "structure": {"cell": {"a": 4.274, "b": 18.364, "c": 13.007}, "sites": [["Li", "4a", 0, 0.0358, 0], ["Ga", "4a", 0, 0.363, 0.0571], ["Ga", "4a", 0, 0.4177, 0.7281], ["Sn", "4a", 0, 0.315, 0.3424], ["Br", "4a", 0, 0.0236, 0.6718], ["Br", "4a", 0, 0.1699, 0.3947], ["Br", "4a", 0, 0.1721, 0.0035], ["Br", "4a", 0, 0.2307, 0.7006], ["Br", "4a", 0, 0.5021, 0.4177]], "relaxed_in": "r²SCAN+rVV10", "starting_structure": "a calculated one from the Alexandria database"}, "values": {"mean_charges_e": {"Li": 0.89, "Ga": 0.67, "Sn": 1.17, "Br": -0.68}, "charges_of_unlike_sites_e": {"Br1": -0.73, "Br2": -0.61, "Br3": -0.69, "Br4": -0.62, "Br5": -0.77}, "mean_basin_volumes_Å3": {"Li": 3.7, "Ga": 24.3, "Sn": 24.8, "Br": 35.6}}, "ground_state": {"method": "r²SCAN+rVV10", "program": "our DFT code", "energy_above_hull_meV_per_atom": 100, "magnetic_order": "none"}, "notes_on_the_results": {"notes": ["The remaining notes are on the crystal's structure and ground state.", "The crystal's relaxation moved far from the starting structure."]}, "run_times": {"this_property": ["Our DFT code, r²SCAN+rVV10 single point with Bader charges (18 atoms, 80 k-points): 27 s on 16 vCPUs (Intel Xeon)."]}}